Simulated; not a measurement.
{"formula": "AcP3O9", "space_group": "C222_1", "property": "relaxed structure and formation energy", "method": {"name": "r²SCAN", "program": "dft", "known_error": "On oxides and halides in our tests, it missed measured formation enthalpies by 0.07 eV per atom and volumes by 1% on average."}, "notes": ["A learned potential took the relaxation's first steps, and DFT finished it. No distortion of lower symmetry was looked for, except any that an order of spins or orbitals brings, so the crystal may be unstable against one.", "The values with spin–orbit coupling rest on a further run, with no atom moved. All the others leave it out.", "The hull is built from a list of measured and predicted phases of these elements, in the same method. Most of those were relaxed by a learned potential and then loosely by DFT, which in a few left the potential's cell as it was.", "A label such as P1 counts that element's sites, in the structure's order.", "The formation energy is relative to fcc Ac, black P (measured enthalpies usually start from red P or else from white P, which lies higher) and O₂ molecules.", "Actinium has no stable isotope, so this crystal is radioactive.", "The gap in r²SCAN is typically 20 to 30% too narrow, by our tests."], "caution": "Some of these results are doubtful; see the notes after them.", "values": {"formation_energy_eV_per_atom": -2.745, "energy_above_hull_meV_per_atom": 0, "cohesive_energy_eV_per_atom": 5.76, "band_gap_eV": 6.12, "gap_is_direct": true, "least_direct_gap_eV": 6.12, "density_g_per_cm3": 3.99, "volume_Å3_per_atom": 14.85, "magnetic_order": "none", "formation_energy_with_spin_orbit_eV_per_atom": -2.744, "band_gap_with_spin_orbit_eV": 6.12, "least_direct_gap_with_spin_orbit_eV": 6.12, "dimensions_of_bonding": 3, "is_polar": false, "nearest_neighbours_Å": {"P–O": 1.48, "Ac–O": 2.51}, "neighbours": {"Ac": "8 O at 2.51 to 2.84 Å", "P1 and P2": "4 O at 1.48 to 1.61 Å", "O1 and O3": "2 P at 1.58 to 1.61 Å (138 to 140° apart)", "O2 and O4": "1 P at 1.48 Å and 1 Ac at 2.51 to 2.52 Å", "O5": "1 P at 1.50 Å and 2 Ac at 2.58 and 2.84 Å"}, "lowest_mixture_of_other_formulas": [{"formula": "AcP5O14", "space_group": "P1", "share_of_atoms": 0.769, "formation_energy_eV_per_atom": -2.555, "structure_is_by_analogy": true}, {"formula": "AcPO4", "space_group": "P2_1/c", "share_of_atoms": 0.231, "formation_energy_eV_per_atom": -3.333, "structure_is_by_analogy": true}], "energy_above_that_mixture_meV_per_atom": -11}, "structure": {"cell": {"a": 8.85, "b": 11.516, "c": 7.575}, "sites": [["Ac", "4a", 0.1292, 0, 0], ["P", "4a", 0.7459, 0, 0], ["P", "8c", 0.0041, 0.3278, 0.4475], ["O", "4b", 0, 0.378, 0.25], ["O", "8c", 0.0278, 0.2017, 0.0485], ["O", "8c", 0.1391, 0.3928, 0.9656], ["O", "8c", 0.1432, 0.3721, 0.5331], ["O", "8c", 0.1595, 0.0174, 0.6627]], "relaxed_in": "r²SCAN", "before_relaxation": {"source": "a calculated one from the Alexandria database", "space_group": "C222_1", "cell": {"a": 8.907, "b": 11.623, "c": 7.643}, "sites": [["Ac", "4a", 0.1311, 0, 0], ["P", "4a", 0.7466, 0, 0], ["P", "8c", 0.0038, 0.3264, 0.4483], ["O", "4b", 0, 0.3742, 0.25], ["O", "8c", 0.0288, 0.2007, 0.043], ["O", "8c", 0.1397, 0.3925, 0.9669], ["O", "8c", 0.1434, 0.372, 0.5318], ["O", "8c", 0.1589, 0.0157, 0.6632]]}}, "notes_on_the_results": {"notes": ["Through its 8 O, Ac shares edges with 2 Ac and 1 P, and corners with 6 P. Through its 4 O, P1 shares an edge with 1 Ac, and corners with 2 Ac and 2 P (P–O–P 140°). Through its 4 O, P2 shares corners with 2 Ac and 2 P (P–O–P 138 to 140°).", "Learned potentials relaxed some other structures of this formula and put them higher, and DFT didn't calculate them, so one may still be lower. The nearest is in space group Cc, and is estimated to lie about 35 meV per atom higher.", "The relaxed crystal is itself among the listed phases, one built by analogy with a form of LaP₃O₉.", "No moments survive from a start with parallel spins.", "The band gap is direct, at Γ. The valence bands are as high at the zone-boundary point k = (0, 0, 0.5), to within 0.01 eV. Here k is in the reciprocal axes of the conventional cell."]}, "run_times": {"relaxation_and_ground_state": ["The learned potential PET-MAD, first guess at the structure, which DFT may not use (26 atoms): 13 s on 4 vCPUs (AMD EPYC).", "r²SCAN single point, 2 runs (26 atoms): 27 s (16 k-points) and 3.2 min (36 k-points, spin-polarised) on 4 vCPUs (Intel Xeon).", "r²SCAN single point (26 atoms, 5×5×5 k-mesh): 30 s on 16 vCPUs (Intel Xeon).", "r²SCAN relaxation (26 atoms, 36 k-points, 11 steps): 55 s on 16 vCPUs (AMD EPYC).", "r²SCAN single point with band energies, 2 runs (26 atoms, 36 k-points): 9 s (bands at 15 k-points) and 19 s (bands at 57 k-points) on 16 vCPUs (AMD EPYC).", "r²SCAN+SOC single point with band energies (26 atoms, 16 k-points, bands at 11 k-points): 2.4 min on 16 vCPUs (Intel Xeon).", "Together these used 84 vCPU-minutes."]}}